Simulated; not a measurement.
{"formula": "NdFe12B6", "space_group": "R-3m", "property": "relaxed structure and formation energy", "method": {"name": "r²SCAN", "program": "our DFT code", "known_error": "On magnetic metals in our tests, it missed measured formation enthalpies by 0.08 eV per atom and volumes by 2% on average. Its competing phases and elements may have used any of our builds. Put on one zero, their energies agreed within 0.13 meV per atom in nine of ten, but about one magnetic run in fifty ended in another state."}, "notes": ["A learned potential took the relaxation's first steps, and DFT finished it. No distortion of lower symmetry was looked for, except any that an order of spins or orbitals brings, so the crystal may be unstable against one.", "The hull is built from a list of measured and predicted phases of these elements, in the same method. Most of those were relaxed by a learned potential and then loosely by DFT, which in a few left the potential's cell as it was.", "The states at the Fermi level are averaged over about 0.1 eV.", "A label such as Fe1 counts that element's sites, in the structure's order.", "Our list of phases has no other structure of this formula, so none was compared.", "Nd is calculated as trivalent, with its 4f electrons held in the core, so their moment and levels are left out. Its PAW file is pslibrary's, regenerated with an added f projector that was set by agreement with VASP.", "Holding 4f in the core leaves false steps in formation energy from one lanthanide to the next. The energy above the hull mostly cancels these steps. r²SCAN puts the magnetic metals Cr, Fe and Co too low in energy beside many of their compounds, so one that has been made can seem unstable, most of all where that element is among its competing phases. In our tests, the formation energies of CoSb, Co₂P, Zr₂Co, HfCo₂, FeGe, FeSi and Cr₃Si lay about 0.1 to 0.2 eV per atom above measured ones, but those of Pt's alloys with Cr or Fe (CrPt₃, FePt, FePt₃ and Fe₃Pt) lay about as far below. A frozen 4f shell overstates the lanthanides' contraction.", "r²SCAN can give a metal moments that are too large, or that the real one lacks, and can choose the wrong order."], "structure": {"cell": {"a": 9.662, "c": 7.471}, "sites": [["Nd", "3a", 0, 0, 0], ["Fe", "18g", 0.3734, 0, 0.5], ["Fe", "18h", 0.0896, 0.9104, 0.3629], ["B", "18h", 0.153, 0.847, 0.6126]], "relaxed_in": "r²SCAN", "before_relaxation": {"source": "a calculated one from the Materials Project", "space_group": "R-3m", "cell": {"a": 9.588, "c": 7.468}, "sites": [["Nd", "3a", 0, 0, 0], ["Fe", "18g", 0.3691, 0, 0.5], ["Fe", "18h", 0.0894, 0.9106, 0.3666], ["B", "18h", 0.1513, 0.8487, 0.618]]}}, "values": {"formation_energy_eV_per_atom": -0.175, "energy_above_hull_meV_per_atom": 67, "band_gap_eV": 0.0, "states_at_fermi_level_per_eV_per_atom": 0.58, "unenhanced_sommerfeld_coefficient_mJ_per_K2_per_mol_of_atoms": 1.37, "density_g_per_cm3": 7.25, "volume_Å3_per_atom": 10.6, "magnetic_order_without_4f_moments": "ferromagnetic", "kind_of_order_is_decided_in_this_method": true, "net_moment_without_4f_moments_μB_per_formula_unit": 25.81, "dimensions_of_bonding": 3, "is_polar": false, "nearest_neighbours_Å": {"Fe–B": 2.07, "Nd–B": 3.04}, "neighbours": {"Nd": "6 B at 3.04 Å and 18 Fe (6 at 3.10 and 12 at 3.29 Å)", "Fe1": "4 B at 2.07 Å, 7 Fe at 2.45 to 2.64 Å and 2 Nd at 3.29 Å", "Fe2": "4 B (1 at 2.15, 2 at 2.24 and 1 at 2.76 Å), 9 Fe at 2.51 to 2.64 Å and 1 Nd at 3.10 Å", "B": "8 Fe (7 at 2.07 to 2.24 and 1 at 2.76 Å) and 1 Nd at 3.04 Å"}, "lowest_mixture_of_other_formulas": [{"formula": "Fe", "share_of_atoms": 0.421}, {"formula": "Fe2B", "space_group": "I4/mcm", "share_of_atoms": 0.316, "formation_energy_eV_per_atom": -0.243, "structure_is_from": "the Materials Project"}, {"formula": "NdB4", "space_group": "P4/mbm", "share_of_atoms": 0.263, "formation_energy_eV_per_atom": -0.63, "structure_is_from": "the Materials Project"}], "energy_above_that_mixture_meV_per_atom": 67}, "notes_on_the_results": {"notes": ["The formation energy is relative to double hcp Nd, ferromagnetic bcc Fe and α-rhombohedral B.", "The relaxed crystal is itself among the listed phases, one from the Materials Project, and the Materials Project or the COD lists a sample in its space group."]}, "run_times": {"relaxation_and_ground_state": ["The learned potential PET-OMat, first guess at the structure, which DFT may not use (19 atoms): 9 s on 4 vCPUs (AMD EPYC).", "Our DFT code, r²SCAN single point, 15 runs: from 13 s (19 atoms, 208 k-points, light settings) to 2.8 min (19 atoms, 208 k-points, spin-polarised, light settings) on 4 vCPUs, summing to 14 min.", "Our DFT code, r²SCAN single point, 6 runs (spin-polarised): from 11 s (19 atoms, 6×6×6 k-mesh, light settings) to 2.7 min (76 atoms, 128 k-points) on 16 vCPUs, summing to 6.5 min.", "Our DFT code, r²SCAN relaxation, 2 runs (spin-polarised, 8 steps): 21 s (19 atoms, 6×6×6 k-mesh) and 74 s (38 atoms, 108 k-points) on 16 vCPUs (AMD EPYC).", "Our DFT code, r²SCAN relaxation, 3 runs (spin-polarised): from 5 s (38 atoms, 108 k-points, 7 steps) to 17 s (76 atoms, 50 k-points, 13 steps) on one H100 GPU, summing to 29 s.", "Our DFT code, r²SCAN single point (38 atoms, 112 k-points, spin-polarised, light settings): 1.7 min on 4 vCPUs (Intel Xeon 6975P-C).", "Our DFT code, r²SCAN single point (38 atoms, 3×3×3 k-mesh, spin-polarised): 27 s on 4 vCPUs (AMD EPYC).", "Our DFT code, r²SCAN relaxation (38 atoms, 108 k-points, spin-polarised, 7 steps): 47 s on 16 vCPUs (AMD EPYC).", "Our DFT code, r²SCAN single point with band energies (19 atoms, 400 k-points, bands at 164 k-points, spin-polarised): 4 s on one H100 GPU.", "Together these used 3.5 vCPU-hours and 33 s of an H100."]}}